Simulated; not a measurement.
{"formula": "Sc4PtZn2Ga", "space_group": "R-3m", "property": "surface energy and work function", "of": {"face": "(0 0 0 1)", "terminations": ["Zn, with Sc at 0.86 Å beneath it as cut", "Sc, with Pt at 0.91 Å beneath it as cut"]}, "method": {"name": "r²SCAN on a slab", "program": "dft", "known_error": "In our r²SCAN tests, work functions were 0.2 eV too low on average and up to 0.7 (37 faces of 16 crystals), and five elements' mean surface energies within 21% of measurement; compounds' are untested."}, "notes": ["The surface stress is rough: in our test on one face of a metal, it went from 0.8 to 1.9 N/m with the mesh and the thickness.", "The slab's two sides differ, so its energy and stress are their means, and any pair of numbers is in the order of the terminations.", "The slab is bare and stoichiometric. A learned potential (PET-OMat) chose its cut and starting positions, from which r²SCAN relaxed it, with its middle held. A reconstruction may have been missed, and no other thickness was tried.", "The values leave out spin–orbit coupling."], "values": {"mean_surface_energy_J_per_m2": 1.48, "work_function_eV": [4.24, 2.78], "mean_tensile_surface_stress_averaged_over_directions_N_per_m": 1.8, "outer_atoms_move_out_from_slab_middle_A": [{"Zn": -0.13}, {"Sc": -0.03}]}, "structure": {"cell": {"a": 4.692, "c": 22.9}, "sites": [["Sc", "6c", 0, 0, 0.1229], ["Sc", "6c", 0, 0, 0.3732], ["Pt", "3a", 0, 0, 0], ["Zn", "6c", 0, 0, 0.248], ["Ga", "3b", 0, 0, 0.5]], "relaxed_in": "r²SCAN", "starting_structure": "a calculated one from the Alexandria database", "slab": {"atoms": 16, "thickness_A": 15.3, "surface_cell": {"a": 4.69, "b": 4.69, "gamma": 120.0}}}, "ground_state": {"method": "r²SCAN", "program": "dft", "energy_above_hull_meV_per_atom": 0, "magnetic_order": "none"}, "notes_on_the_results": {"notes": ["The cut breaks 21.0 Sc–Zn (2.87 to 2.90 Å), 15.7 Pt–Zn (3.34 Å), 15.7 Sc–Sc (3.31 Å), 5.2 Sc–Ga (2.90 Å) and 5.2 Sc–Pt (2.82 Å) bonds per nm², for the two new faces together.", "Another cut of this face gives 1.51 J/m², as the mean of its two sides."]}, "run_times": {"this_property": ["The learned potential PET-OMat, first guess at the structure, which DFT may not use (8 atoms): 8 s on 4 vCPUs (AMD EPYC).", "The learned potential PET-OMat, screening and relaxations of candidate slabs, 3 runs (at most 112 atoms): from 29 s (1 face) to 3.1 min (15 faces) on 16 vCPUs, summing to 4.1 min.", "r²SCAN relaxation in a fixed cell, 5 runs (cell with vacuum): from 19 s (16 atoms, 64 k-points, 4 steps) to 2.4 min (48 atoms, 24 k-points, 5 steps) on 16 vCPUs, summing to 6.3 min.", "r²SCAN single point, 8 runs: from 18 s (16 atoms, 144 k-points, cell with vacuum) to 2.3 min (24 atoms, 84 k-points, cell with vacuum) on 16 vCPUs, summing to 8.3 min.", "r²SCAN single point, 2 runs (8 atoms): 70 s (1,296 k-points) and 74 s (1,372 k-points) on 4 vCPUs (Intel Xeon).", "Together these used 5.2 vCPU-hours.", "These runs were for 5 cuts of its faces together."]}}